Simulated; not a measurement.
{"formula": "AgBi2RhO6", "space_group": "R3", "property": "Seebeck coefficient against doping and temperature", "of": {"carriers": "electrons"}, "method": {"name": "Boltzmann equation at a constant relaxation time, on HSE06's bands with spin–orbit coupling, as our own script fitted them to its levels and r²SCAN's", "program": "The DFT code and BoltzTraP2 26.3.1", "known_error": "In our tests on 16 doped crystals with gaps under 1 eV in r²SCAN, it missed 66 measured coefficients by 20 μV/K in the median, and nine in ten by under 70."}, "notes": ["BoltzTraP2 interpolated the bands from 396 k-points that symmetry leaves distinct, and misses further points near the edges by about 1 meV.", "Each mass is that of one parabolic band with as many electrons and the same conductivity or Seebeck coefficient. Those are of the electrons alone, and count the undoped crystal's own among them.", "The values without an axis are for grains of all orientations side by side.", "While one sign of carrier conducts, the coefficient depends on how the relaxation time changes with energy, and not on its length. The second set of values has scattering in proportion to the density of states, which in doped crystals missed measurements by more, nearly always falling short, and sometimes had the wrong sign.", "The highest power factor is sought among the dopings of 10¹⁷ to 10²¹ per cm³ that give the coefficient the carriers' own sign, and leave the Fermi level within 0.5 eV of the gap.", "Doping only moves the Fermi level in the static crystal's bands, which is crude at 10²¹ per cm³. Phonon drag and polarons are left out, and whether the crystal can be so doped or so heated isn't calculated.", "The remaining notes are on the crystal's structure and ground state.", "r²SCAN puts Cu's and Ag's filled d levels too high, so such a compound's gap is typically 0.8 to 1.5 eV too narrow, and can close."], "caution": "Some of these results are doubtful; see the notes after them.", "structure": {"cell": {"a": 5.596, "c": 15.588}, "sites": [["Ag", "3a", 0, 0, 0], ["Bi", "3a", 0, 0, 0.2132], ["Bi", "3a", 0, 0, 0.7342], ["Rh", "3a", 0, 0, 0.5323], ["O", "9b", 0.0389, 0.3452, 0.1304], ["O", "9b", 0.0615, 0.6874, 0.2769]], "relaxed_in": "r²SCAN", "starting_structure": "a calculated one from the Alexandria database"}, "values": {"net_doping_per_cm3": [1e+18, 1e+19, 1e+20, 1e+21], "seebeck_coefficient_microvolt_per_K": {"300 K": [-569, -372, -186, -59], "600 K": [-657, -467, -273, -105], "900 K": [-303, -469, -321, -138]}, "seebeck_coefficient_with_scattering_by_density_of_states_microvolt_per_K": {"300 K": [-510, -314, -134, -30], "600 K": [-600, -405, -213, -60], "900 K": [-447, -440, -263, -89]}, "seebeck_coefficient_by_axis_microvolt_per_K": {"a": {"300 K": [-570, -372, -187, -60], "600 K": [-658, -469, -275, -107], "900 K": [-281, -467, -322, -139]}, "c": {"300 K": [-568, -371, -184, -55], "600 K": [-654, -462, -268, -100], "900 K": [-362, -475, -317, -136]}}, "conductivity_over_relaxation_time_1e18_per_ohm_m_s": {"300 K": [0.036, 0.36, 3.5, 28], "600 K": [0.032, 0.31, 3.0, 26], "900 K": [0.12, 0.3, 2.6, 23]}, "conductivity_over_relaxation_time_by_axis_1e18_per_ohm_m_s": {"a": {"300 K": [0.038, 0.38, 3.7, 30], "600 K": [0.034, 0.33, 3.2, 28], "900 K": [0.14, 0.32, 2.8, 25]}, "c": {"300 K": [0.032, 0.32, 3.1, 23], "600 K": [0.028, 0.27, 2.6, 21], "900 K": [0.1, 0.25, 2.2, 19]}}, "undoped_seebeck_coefficient_microvolt_per_K": {"600 K": -322, "900 K": -234}, "undoped_seebeck_coefficient_with_scattering_by_density_of_states_microvolt_per_K": {"600 K": -637, "900 K": -426}, "undoped_seebeck_coefficient_by_axis_microvolt_per_K": {"a": {"600 K": -281, "900 K": -208}, "c": {"600 K": -433, "900 K": -304}}, "undoped_conductivity_over_relaxation_time_1e18_per_ohm_m_s": {"600 K": 0.0044, "900 K": 0.12}, "undoped_conductivity_over_relaxation_time_by_axis_1e18_per_ohm_m_s": {"a": {"600 K": 0.0048, "900 K": 0.13}, "c": {"600 K": 0.0035, "900 K": 0.091}}, "undoped_carriers_of_each_sign_per_cm3": {"600 K": 9.9e+16, "900 K": 3e+18}, "fermi_level_above_the_conduction_band_bottom_eV": {"300 K": [-0.11, -0.05, 0.03, 0.17], "600 K": [-0.27, -0.15, -0.03, 0.15], "900 K": [-0.37, -0.28, -0.1, 0.12]}, "conductivity_mass_in_electron_masses": {"300 K": [0.78, 0.78, 0.81, 1.0], "600 K": [0.9, 0.91, 0.93, 1.1], "900 K": [1.0, 1.0, 1.1, 1.2]}, "seebeck_mass_in_electron_masses": {"300 K": [1.8, 1.8, 1.8, 2.0], "600 K": [1.9, 1.9, 1.9, 1.9], "900 K": [1.9, 1.9, 1.9, 1.8]}, "highest_power_factor_over_relaxation_time_1e10_W_per_m_K2_s": {"300 K": 13, "600 K": 32, "900 K": 45}, "doping_at_that_power_factor_per_cm3": {"300 K": 2e+20, "600 K": 5e+20, "900 K": 7e+20}, "seebeck_coefficient_at_that_power_factor_microvolt_per_K": {"300 K": -132, "600 K": -153, "900 K": -170}, "gap_of_these_bands_eV": 0.86}, "ground_state": {"method": "r²SCAN", "program": "dft", "energy_above_hull_meV_per_atom": 61, "magnetic_order": "none"}, "notes_on_the_results": {"notes": ["The bands are r²SCAN's, corrected by a fit to HSE06's own levels at 42 k-points. Near the edges the fit misses a point that is left out of it by about 7 meV, on average.", "The bands have a gap of 0.86 eV, against a gap of 0.24 eV in r²SCAN with spin–orbit coupling. HSE06 was made self-consistent on a thin k-mesh, which can widen a narrow gap by about 0.05 eV.", "Within 0.3 eV of their bottom, the conduction bands have minima at a point near k = (0.45, 0.08, 0.55) (6 valleys, in one spin–orbit branch) and at the zone-boundary point k = (0.5, 0, 0.5) (3 valleys, in one spin–orbit branch, 0.02 eV higher). Here k is in the reciprocal axes of the conventional cell. Valleys with a barrier of under 15 meV between them count as one. Where the coupling parts the spins, a valley that is named for a point may lie beside it.", "The undoped crystal's own electrons and holes change the coefficient by 10 μV/K or more up to 10¹⁹ per cm³ at 900 K, and the second set's often at heavier doping and lower temperature too. Those values hang on the gap, and on giving electrons and holes the same relaxation time.", "The undoped values hang on the gap, and the coefficient above all on the assumption that electrons and holes have the same relaxation time. At 600 K they hold only for a perfect crystal, since a real one's defects can outnumber so few carriers. At 300 K the gap is too wide for the sums to give them."]}, "run_times": {"this_property": ["r²SCAN+SOC single point with band energies, 8 runs (10 atoms, 162 k-points): from 9 s (bands at 6 k-points) to 23 s (bands at 32 k-points) on 16 vCPUs, summing to 2.2 min.", "Gaussian-process model of a hybrid's correction to the bands, 3 runs: 2 to 3 s each on 4 vCPUs (Intel Xeon), summing to 7 s.", "HSE06+SOC single point with band energies, 2 runs (10 atoms, 3×3×3 k-mesh, light settings): 1.8 min (bands at 16 k-points) and 2.0 min (bands at 20 k-points) on 16 vCPUs (AMD EPYC).", "BoltzTraP2, band interpolation and Boltzmann transport (10 atoms, 10 bands, 396 irreducible k-points): 7 s on 4 vCPUs (Intel Xeon).", "BoltzTraP2, band interpolation and search for valleys (10 atoms, 10 bands, 396 irreducible k-points): 4 s on 4 vCPUs (Intel Xeon).", "Together these used 97 vCPU-minutes."]}}